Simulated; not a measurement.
{"formula": "BaGaO(BO3)", "space_group": "Pccn", "property": "refractive index and optical absorption", "method": {"name": "r²SCAN by independent particles, moved to HSE06's gap, without excitons, local fields, phonons or spin–orbit coupling", "program": "dft", "known_error": "In our tests on 54 crystals with direct gaps over 1.2 eV, it missed the refractive index measured below the gap by 3% on average, while Abbe numbers were about a quarter too high, and absorption near the edge was often only half the measured."}, "notes": ["The remaining notes are on the crystal's structure and ground state.", "The gap in r²SCAN is typically 20 to 30% too narrow, by our tests."], "values": {"refractive_index_at_long_wavelengths": 1.65, "electronic_permittivity": 2.73, "refractive_index_at_589_nm": 1.67, "refractive_index_at_589_nm_by_polarisation": {"along a": 1.67, "along b": 1.64, "along c": 1.69}, "birefringence_at_long_wavelengths": 0.048, "birefringence_at_589_nm": 0.05, "abbe_number": 56, "onset_of_direct_absorption_at_1_per_μm_eV": 6.17, "onset_above_band_gap_eV": 0.41, "onset_of_direct_absorption_at_10_per_μm_eV": 6.84, "direct_absorption_at_589_nm_per_μm": 0, "efficiency_of_an_ideal_solar_cell_0.5_μm_thick_by_direct_absorption_percent": 0.0}, "structure": {"cell": {"a": 9.36, "b": 15.805, "c": 5.94}, "sites": [["Ba", "8e", 0.1146, 0.1458, 0.1218], ["Ga", "8e", 0.2439, 0.5559, 0.1266], ["B", "8e", 0.0266, 0.6435, 0.8698], ["O", "8e", 0.0848, 0.6211, 0.0764], ["O", "8e", 0.0968, 0.6237, 0.6712], ["O", "8e", 0.1014, 0.1847, 0.6359], ["O", "8e", 0.2238, 0.0105, 0.8779]], "relaxed_in": "r²SCAN", "starting_structure": "a guess, made by putting other elements into another crystal's structure, and relaxing or resizing it with learned potentials"}, "ground_state": {"method": "r²SCAN", "program": "dft", "energy_above_hull_meV_per_atom": 2, "magnetic_order": "none"}, "notes_on_the_results": {"notes": ["Every transition is moved up by 1.14 eV, which makes the least direct gap 5.77 eV, as in HSE06. That is also its band gap.", "The transition across r²SCAN's least direct gap, at Γ, is weak: its Kane energy 2|p|²/m is 0.23 eV, as a mean over polarisations (0.00 along a, 0.00 along b and 0.70 along c). That is summed over the 2 transitions within about 0.03 eV of the lowest. The first transition at that point whose mean Kane energy is 1 eV or more lies 0.41 eV higher.", "Direct absorption that is under 1 per μm, but can still matter in a thick piece, begins at the least direct gap of 5.77 eV.", "Some polarisation reaches 1 per μm at 6.15 eV, and at 6.27 eV all of them do, a spread of 0.13 eV. By axis, it is first reached at 6.15 eV along a, 6.27 eV along b and 6.27 eV along c.", "Up to 13 eV, the mean ε₂, smoothed by 0.1 eV, has a peak of 3.2 at 10.0 eV.", "The onsets share the error of HSE06's gap. In our tests on crystals other than halides to which it gave 4 to 6 eV, HSE06 missed 14 measured band gaps by 0.4 eV on average, nearly always too narrow, and 28 edges of absorption by as much, either way."]}, "run_times": {"this_property": ["HSE06 single point with band energies (56 atoms, 6 k-points, bands at 6 k-points): 47 s on 32 vCPUs (AMD EPYC).", "r²SCAN single point with independent-particle optics (56 atoms, 24 k-points, 12-point k-mesh for the optics, 420 bands, k·p interpolation between the k-points): 89 s on 16 vCPUs (AMD EPYC).", "r²SCAN single point with independent-particle optics (56 atoms, 24 k-points, 1 k-point for the optics, 151 empty bands): 42 s on 16 vCPUs (AMD EPYC).", "Together these used 60 vCPU-minutes."]}}